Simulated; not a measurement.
{"formula": "LuTiO3I", "space_group": "C2/m", "property": "effective masses", "method": {"name": "r²SCAN+rVV10 without spin–orbit coupling or phonons, as the bare bands' conductivity masses, averaged over each edge's carriers at 300 K", "program": "The DFT code and BoltzTraP2 26.3.1"}, "notes": ["The layers lie in the ab plane.", "A carrier's mass is the harmonic mean over directions.", "The distance to the next band is the least at one k-point, among the states within 0.1 eV of the edge.", "Spin–orbit coupling on its heavy atoms can change the masses markedly.", "r²SCAN puts lutetium's filled 4f level too high, so it may form the valence top here or mix into it, where a real crystal's doesn't.", "Values are capped at 50 mₑ. A heavier mass is only rough, and the interpolation's noise can make it far too light.", "Coordinates of k are in the reciprocal axes of the conventional cell.", "The remaining notes are on the crystal's structure and ground state.", "The gap in r²SCAN+rVV10 is typically 20 to 30% too narrow, by our tests.", "With spin–orbit coupling a gap in r²SCAN+rVV10 is usually too narrow, so it needn't be nearer the real one than the gap without."], "caution": "Some of these results are doubtful; see the notes after them.", "structure": {"cell": {"a": 9.49, "b": 3.897, "c": 12.275, "beta": 103}, "sites": [["Lu", "4i", 0.2585, 0, 0.2298], ["Ti", "4i", 0.1255, 0, 0.9445], ["O", "4i", 0.0717, 0, 0.0989], ["O", "4i", 0.1732, 0, 0.8066], ["O", "4i", 0.3303, 0, 0.0517], ["I", "4i", 0.3989, 0, 0.6344]], "relaxed_in": "r²SCAN+rVV10", "starting_structure": "a calculated one, made by putting other elements into a structure from the Materials Project or the Crystallography Open Database and relaxing it with the learned potential PET-OMat"}, "values": {"electron_mass_mₑ": 7.4, "electron_masses_by_direction_mₑ": {"along b": 3.1, "along a": 12, "normal to the ab plane": "over 50"}, "electron_mass_within_layers_mₑ": 5.0, "electron_density_of_states_mass_mₑ": 7.9, "effective_density_of_conduction_states_at_300_K_per_cm3": 5.5e+20, "conduction_bottom_at": "zone-boundary point k = (1, 0, 0)", "distance_to_the_next_conduction_band_eV": 0.24, "hole_mass_mₑ": 0.81, "hole_masses_by_direction_mₑ": {"along b": 0.28, "at 3° from a": 12, "at 3° from the normal to the ab plane": 40}, "hole_mass_within_layers_mₑ": 0.54, "hole_density_of_states_mass_mₑ": 3.0, "effective_density_of_valence_states_at_300_K_per_cm3": 1.3e+20, "valence_top_at": "Γ", "distance_to_the_next_valence_band_eV": 0.06}, "ground_state": {"method": "r²SCAN+rVV10", "program": "dft", "energy_above_hull_meV_per_atom": 19, "magnetic_order": "none"}, "notes_on_the_results": {"notes": ["Electrons, whose edge lies at the zone-boundary point k = (1, 0, 0): 3.15 mₑ along b, 11.7 along a and 3200 normal to the ab plane, with a harmonic mean of 7.44. Within the layers the mass runs from 3.15 mₑ along b to 11.7 along a, with a harmonic mean of 4.97. Their density-of-states mass, with all bands and valleys, is 7.86 mₑ. At the edge's own wavevector, the next band lies 0.30 eV higher. Among the states within 0.1 eV of the edge, that vertical distance falls to about 0.24 eV."], "on_the_method": {"known_error": "We have no test on bands as narrow as its electrons', whose masses depend strongly on the functional, and whose real carriers often hop as small polarons, while in our tests the holes' masses of nine semiconductors were 13% off HSE06's."}}, "run_times": {"this_property": ["r²SCAN+rVV10 single point with band energies, 5 runs (12 atoms, 48 k-points): from 13 s (bands at 82 k-points) to 28 s (bands at 320 k-points) on 16 vCPUs (Intel Xeon), summing to 96 s.", "r²SCAN+rVV10 single point with band energies (12 atoms, 48 k-points, bands at 1 k-point): 14 s on 4 vCPUs (Intel Xeon).", "BoltzTraP2, band interpolation and Boltzmann transport (12 atoms, 4 bands, 564 irreducible k-points): 8 s on 4 vCPUs (AMD EPYC).", "Together these used 27 vCPU-minutes."]}}